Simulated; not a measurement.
{"material": "amorphous Hf₅₂Y₄₈ oxynitride with 43% N", "family": "amorphous high-κ oxides", "design": {"base": "Hf", "second": "Y", "second_percent": 48, "third": null, "third_percent": 0, "fourth": null, "fourth_percent": 0, "nitrogen": 43}, "nominal_atomic_percent": {"Hf": 21.24, "N": 25.44, "O": 33.72, "Y": 19.6}, "method": "The learned potential PET-MAD-S 1.6 cooled 6 melts of about 98 atoms (starting temperature 4200 to 4500 K) at 92 to 300 K/ps, with its pressure corrected to DFT's, to 45% of their starting temperature, and then to 300 K in a few ps. r²SCAN+rVV10 then relaxed each glass's atoms and volume at 0 K. Springs kept the hot anions from pairing. So fast a quench leaves more disorder than a real glass has, and the composition may really crystallise or unmix. VASP then calculated the cells in r²SCAN+rVV10 at one k-point, without spin. A cell counts as relaxed if no force is over 0.15 eV/Å. A learned potential proposes how the ions follow a strain or a field, and directions in which it slides are pinned. That can leave one cell's modulus a fifth too high. The moduli are Voigt's averages, an upper bound. Neighbours are counted within 1.32 times the cation's usual distance to its three nearest anions, and their means are over the cations. The mean bond length averages each kind of bond's median. The formation energy is from the elements' crystals and molecules, whose runs had their own cutoff and k-meshes, with no correction. The electrons' responses are plain r²SCAN's. The spectrum is of independent electrons on a finer mesh, with the empty bands raised by HSE06's shift. Tauc's line is fitted where α is 30,000 to 200,000 per cm, and no gap is given where it ends well below the cells' lowest transitions. The index is at 633 nm, from ε∞ in a finite field, with that spectrum's dispersion.", "check_against_measurements": {"summary": "Against measurements on dense films and bulk glasses of oxides and oxynitrides, this method's mean error, and its root-mean-square error in a change, were: density 1% low and 5% (45 cases); Young's modulus 18% low and 21% (29 cases); index 1% high and 3% (34 cases); dielectric constant κ 3% low and 37% (76 cases); Tauc gap 13% low and 23% (31 cases, and 1 with no value). Over amorphous materials of all sorts, they were 1% high and 2% for 50 bond lengths, and 1% high and 13% for 53 coordination numbers. No formation energy or thermal conductivity was compared.", "properties": {"density": {"bar": "met", "least_change_taken_as_resolved": "12%"}, "Young's modulus": {"bar": "missed, with an error in a change of 21% (23% among films), against a bar of 11% and 64% for predicting no change", "least_change_taken_as_resolved": "26%"}, "refractive index": {"bar": "missed, with an error in a change of 4.1% among films, against a bar of 3.5% and 19% for predicting no change", "least_change_taken_as_resolved": "7%"}, "dielectric constant κ": {"bar": "missed, with an error in a change of 37% (45% among films), against a bar of 15% and 90% for predicting no change", "least_change_taken_as_resolved": "57%"}, "Tauc gap": {"bar": "missed, with an error in a change of 23%, against a bar of 9% and 39% for predicting no change", "least_change_taken_as_resolved": "26%"}, "mean bond length": {"bar": "missed, with an error in a change of 2.7% among films, against a bar of 2% and 22% for predicting no change", "least_change_taken_as_resolved": "4%"}, "mean coordination number": {"bar": "missed, with an error in a change of 13% (15% among films), against a bar of 10% and 69% for predicting no change", "least_change_taken_as_resolved": "17%"}}}, "density_g_per_cm3": {"mean": 7.583, "standard_error": 0.079, "cells": 6}, "youngs_modulus_gpa": {"mean": 133.063, "standard_error": 2.409, "cells": 6}, "refractive_index": {"mean": 2.344, "standard_error": 0.013, "cells": 4}, "static_dielectric_constant": {"mean": 23.893, "standard_error": 1.361, "cells": 4}, "tauc_gap_ev": {"mean": 3.419, "standard_error": 0.016, "cells": 4}, "mean_coordination": {"mean": 5.805, "standard_error": 0.034, "cells": 6}, "mean_bond_length_angstrom": {"mean": 2.228, "standard_error": 0.003, "cells": 6}, "formation_energy_ev_per_atom": {"mean": -2.878, "standard_error": 0.004, "cells": 6}, "reuss_lower_bound_on_youngs_modulus_gpa": 122.295, "neighbours": {"Hf": {"N": {"number": 2.896, "median_distance_angstrom": 2.115}, "O": {"number": 2.688, "median_distance_angstrom": 2.124}}, "N": {"Hf": {"number": 2.413, "median_distance_angstrom": 2.115}, "Y": {"number": 1.807, "median_distance_angstrom": 2.383}}, "O": {"Hf": {"number": 1.688, "median_distance_angstrom": 2.124}, "Y": {"number": 2.161, "median_distance_angstrom": 2.305}}, "Y": {"N": {"number": 2.336, "median_distance_angstrom": 2.383}, "O": {"number": 3.707, "median_distance_angstrom": 2.305}}}, "spectrum": {"note": "Near and below the gap it includes the defect states that so fast a quench leaves.", "photon_energy_ev": [2.4, 2.9, 3.4, 3.9, 4.4, 4.9, 5.4, 5.9, 6.4], "epsilon_2": [0.0, 0.0, 0.071, 0.513, 1.769, 3.206, 4.276, 4.905, 5.319]}, "notes_on_the_results": {"remarks": ["1 of the 6 melts showed Bragg peaks at first, and ended amorphous only when cooled again, faster.", "HSE06's highest filled and lowest empty levels at Γ, which may be a defect's, lie 3.51, 3.39, 3.38, 3.62 eV apart in the cells. It puts the six levels on each side of the gap 0.79 eV further apart, on average, than r²SCAN does.", "Tauc's line is fitted to the cells' mean r²SCAN spectrum of independent electrons, raised by that much, where α is 30,000 to 200,000 cm⁻¹. α first reaches 10,000 cm⁻¹ at 3.65 eV and 100,000 cm⁻¹ at 4.25 eV.", "The cells' own indices are 2.323, 2.364, 2.322, 2.368, and those cells' mean density is 7.650 g/cm³."]}, "run_times": ["melt and quench on the learned potential PET-MAD-S 1.6 (with VASP's single points, to correct its pressure), 6 runs (98 to 100 atoms): 4,093 to 9,569 s each on 4 vCPUs (AMD EPYC, Intel Xeon).", "r²SCAN+rVV10 relaxation in VASP, 6 runs (98 to 100 atoms): 300 to 795 s each on 16 vCPUs (AMD EPYC, Intel Xeon).", "r²SCAN response to a field in VASP, 4 runs (98 atoms): 2,022 to 2,472 s each on 16 vCPUs (AMD EPYC).", "r²SCAN+rVV10 force constants in VASP, 4 runs (98 atoms): 550 to 705 s each on 16 vCPUs (AMD EPYC).", "r²SCAN+rVV10 elastic constants in VASP, 6 runs (98 to 100 atoms): 993 to 1,551 s each on 16 vCPUs (AMD EPYC).", "HSE06 levels in VASP, 4 runs (98 atoms): 280 to 391 s each on 16 vCPUs (AMD EPYC, Intel Xeon).", "r²SCAN optical spectrum in VASP, 4 runs (98 atoms): 837 to 1,169 s each on 16 vCPUs (AMD EPYC)."]}